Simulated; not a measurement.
{"formula": "BaBPO5", "space_group": "P3_121", "property": "orbital make-up of the electronic states", "method": {"name": "r²SCAN, with Löwdin's projections of the states", "program": "our DFT code", "known_error": "In our tests on 61 crystals, our DFT code and VASP agreed within 0.05 eV on a centre and 1 point on a share nine times in ten, but another choice of orbitals often changes a share by 10 to 60% of itself, and typically moves a centre by 0.1 eV, or by 0.3 for an early metal's d and 0.7 for a metal's p."}, "notes": ["Our DFT code projects the states on free atoms' orbitals, made orthogonal by Löwdin's method, and our own script averages over energy, so counts and shares are approximate.", "A shell's centre is the mean energy of the middle 80% of its filled states, over all its element's atoms, and its marks are the means around their 10% and 90% points. Its count includes its share of the bonds, so a formally empty shell has one too.", "What a shell has below the lowest energy that is counted, as in the 2s bands of N, O and F, is left out, so its count can be short.", "Energies are from the valence-band top, and states are counted down to −12 eV, or −17 for Ba 5p. A shell may have gaps between its marks, so its centre is a mean and needn't be a level. Weight in a distant band can pull a mark far out, and the centre too.", "The shares of the highest filled and the lowest empty state are means over any states that are degenerate with them. Those within 0.3 eV can differ, since a flatter band nearby can outweigh that state.", "The empty d shell of Ba is projected on for the shares, and not for the counts.", "The d shell of Ba is wide enough to take in part of the neighbours' states, so its weight in the filled states can be too high.", "These states are calculated without spin–orbit coupling, which would split Ba 5p.", "The remaining notes are on the crystal's structure and ground state.", "The gap in r²SCAN is typically 20 to 30% too narrow, by our tests."], "caution": "Some of these results are doubtful; see the notes after them.", "structure": {"cell": {"a": 7.135, "c": 6.997}, "sites": [["Ba", "3a", 0.3939, 0, "1/3"], ["B", "3a", 0.9068, 0, "1/3"], ["P", "3b", 0.3891, 0, "5/6"], ["O", "3b", 0.9596, 0, "5/6"], ["O", "6c", 0.1391, 0.3217, 0.0367], ["O", "6c", 0.1433, 0.5703, 0.2993]], "relaxed_in": "r²SCAN", "starting_structure": "a calculated one from the Materials Project"}, "values": {"filled_shells": {"Ba 5p": {"electrons_per_atom": 5.9, "centre_eV": -10.22, "lower_mark_eV": -10.5, "upper_mark_eV": -8.5}, "B 2p": {"electrons_per_atom": 1.1, "centre_eV": -6.36, "lower_mark_eV": -8.9, "upper_mark_eV": -3.0}, "P 3p": {"electrons_per_atom": 1.1, "centre_eV": -5.28, "lower_mark_eV": -8.7, "upper_mark_eV": -2.2}, "O 2p": {"electrons_per_atom": 5.1, "centre_eV": -3.08, "lower_mark_eV": -7.6, "upper_mark_eV": -0.7}}, "shares_within_0.3_eV_of_the_valence_band_top_percent": {"O 2p": 97, "Ba 5d": 1, "the rest": 1}, "shares_within_0.3_eV_of_the_conduction_band_bottom_percent": {"Ba 5d": 4, "O 2p": 3, "B 2p": 1, "the rest": 92}, "shares_of_the_highest_filled_state_percent": {"O 2p": 98, "the rest": 1}, "shares_of_the_lowest_empty_state_percent": {"Ba 5d": 2, "O 2p": 1, "the rest": 96}}, "ground_state": {"method": "r²SCAN", "program": "our DFT code", "energy_above_hull_meV_per_atom": 0, "magnetic_order": "none"}, "notes_on_the_results": {"notes": ["The highest energy at which Ba 5p holds most of the states is −9.97 eV, and the next band begins 0.30 eV above that.", "The rest of the states lies in shells that aren't named, such as most elements' outer s, or in no orbital, as between the atoms. At the conduction-band bottom it is so large that the named shells are a poor description. Most metals' empty p shells aren't projected on, so their neighbours' counts and shares take in part of that weight."]}, "run_times": {"this_property": ["Our DFT code, r²SCAN single point with density of states, 2 runs (24 atoms, 4×4×4 k-mesh, 648-point k-mesh for the density of states): 32 to 36 s each on 16 vCPUs (AMD EPYC).", "Of these, the runs added for the analysis of the shells (methods run: r²SCAN) used 9.6 vCPU-minutes.", "Of these, the runs added for the analysis of the band edges (methods run: r²SCAN) used 8.5 vCPU-minutes.", "A calculation may also rest on runs that weren't added for it."]}}